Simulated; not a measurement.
{"formula": "Tl2LaCu3F12", "space_group": "P-1", "property": "Bader charges", "method": {"name": "r²SCAN+U (U = 3 eV on Cu), with Bader's analysis of the density", "program": "our DFT code", "known_error": "In our tests on over 100 crystals, our DFT code's and VASP's mean charges of an element differed by 0.01 e in the median, and by about 0.3 e at most, in perchlorates, where our DFT code's match a calculation with all the electrons."}, "notes": ["Sites are numbered by element in the order of the structure's list, and are given only where an element's atoms differ by 0.05 e or more.", "A Bader charge is not an oxidation state: in a salt it's usually smaller, and in an alloy it also counts how the atoms share the space.", "Our own script averages the atoms' charges, and gives any maximum of the density on a bond between two like atoms of a non-metal or metalloid to those atoms.", "The values leave out spin–orbit coupling.", "The remaining notes are on the crystal's structure and ground state.", "The crystal's structure is within 0.1 Å of space group C2/m.", "In our tests on five chlorides and bromides, the gap in r²SCAN with a U was up to 1.5 eV too narrow. We have tested no fluoride, whose gap may be several eV too narrow.", "r²SCAN+U can choose the wrong magnetic order, or give one to a crystal that really has none.", "Where Cu is beyond divalent, the gap and the moments can be false: r²SCAN with a U gave both to LaCuO₃, whose films are paramagnetic metals (Wang et al., arXiv:2504.07369, 2025).", "With a U, an order of the d orbitals can distort a crystal far more than it really does."], "caution": "The crystal's structure or ground state is in some doubt; see the notes after the results.", "values": {"mean_charges_e": {"Tl": 0.91, "La": 2.41, "Cu": 1.54, "F": -0.74}, "charges_of_unlike_sites_e": {"Cu1": 1.44, "Cu2": 1.46, "Cu3": 1.71}, "mean_basin_volumes_Å3": {"Tl": 29.8, "La": 16.8, "Cu": 8.4, "F": 13.7}}, "structure": {"cell": {"a": 6.765, "b": 6.906, "c": 6.917, "alpha": 65.17, "beta": 69.07, "gamma": 68.99}, "sites": [["Tl", "2i", 0.4022, 0.382, 0.3836], ["La", "1a", 0, 0, 0], ["Cu", "1b", 0, 0, 0.5], ["Cu", "1c", 0, 0.5, 0], ["Cu", "1d", 0.5, 0, 0], ["F", "2i", 0.0836, 0.7493, 0.7493], ["F", "2i", 0.1243, 0.1436, 0.59], ["F", "2i", 0.1268, 0.5894, 0.1419], ["F", "2i", 0.2755, 0.2451, 0.8968], ["F", "2i", 0.2778, 0.8924, 0.2418], ["F", "2i", 0.4202, 0.8654, 0.8593]], "relaxed_in": "r²SCAN+U (U = 3 eV on Cu)", "starting_structure": "a calculated one from the Alexandria database"}, "ground_state": {"method": "r²SCAN+U", "program": "our DFT code", "energy_above_hull_meV_per_atom": 78, "magnetic_order": "ferrimagnetic", "kind_of_order_is_decided_in_this_method": false}, "notes_on_the_results": {"notes": ["The remaining notes are on the crystal's structure and ground state.", "The crystal's relaxation began in space group R-3m with 18 atoms in the primitive cell, and didn't keep that symmetry.", "The magnetic order is undecided, since the lowest states are too close to rank with confidence.", "The gap depends on the order: in r²SCAN+U and on the same k-points, another state, with opposed spins and no net moment, has a gap that is 0.05 eV wider."]}, "run_times": {"this_property": ["Our DFT code, r²SCAN+U single point with Bader charges (18 atoms, 150 k-points, spin-polarised): 1.9 min on 16 vCPUs (Intel Xeon)."]}}